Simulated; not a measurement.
{"formula": "Li8CoO6", "space_group": "P6_3cm", "property": "magnetocrystalline anisotropy and orbital moments", "method": {"name": "r²SCAN with spin–orbit coupling, in the projected form, by second variation, without the spins' canting", "program": "dft", "known_error": "On insulators with first-row d³ or high-spin d⁵ ions in our tests, it missed the measured anisotropy by up to 0.35 meV per magnetic atom. On eight of those in the DFT code, second variation missed by up to 0.13 meV, which was half of that crystal's measured value, and gave the wrong sign for one with a tiny anisotropy. r²SCAN has no unique form for spins that can tilt. On 60 random magnets with small cells, in the DFT code but with older PAW data and coarser k-meshes, the spin–orbit part in its multicollinear form, which we trust less, differed from the projected form's by a median of 21%, and had the other sign for 6."}, "notes": ["These values belong to the calculated collinear order, which may well not be the real one, and another order would have others.", "The anisotropy is for 0 K, and includes the dipolar energy. We haven't tested the orbital moments against measurements.", "An element's sites are numbered as they come in the structure.", "The remaining notes are on the crystal's structure and ground state.", "In our tests on oxides, the gap in r²SCAN with a U missed measured ones by 0.5 eV on average, and was about as often too wide as too narrow.", "r²SCAN+U can choose the wrong magnetic order, or give one to a crystal that really has none."], "caution": "Some of these results are doubtful; see the notes after them.", "values": {"anisotropy_constant_MJ_per_m3": 0.029, "anisotropy_energy_meV_per_magnetic_atom": 0.025, "easy_axis": "c", "direction_is_clear_of_the_known_error": false, "spin_magnetisation_T": 0.42, "orbital_moments_μB": {"spins along c": {"Co": 0.037, "O1": -0.001, "O3": 0.004}, "spins along a": {"Co": 0.038, "O1": 0.005, "O3": 0.002}}}, "structure": {"cell": {"a": 5.475, "c": 10.711}, "sites": [["Li", "4b", "1/3", "2/3", 0], ["Li", "6c", 0.3135, 0, 0.139], ["Li", "6c", 0.3912, 0, 0.7788], ["Co", "2a", 0, 0, 0.4106], ["O", "2a", 0, 0, 0.2395], ["O", "4b", "1/3", "2/3", 0.1902], ["O", "6c", 0.3123, 0, 0.9575]], "relaxed_in": "r²SCAN+U (U = 2.3 eV on Co)", "starting_structure": "a calculated one from the Materials Project"}, "ground_state": {"method": "r²SCAN+U", "program": "dft", "energy_above_hull_meV_per_atom": 26, "magnetic_order": "ferromagnetic", "kind_of_order_is_decided_in_this_method": false}, "notes_on_the_results": {"notes": ["Spin–orbit coupling is added to the collinear state by second variation. In r²SCAN the spin moments within atomic spheres are Co 2.97, O1 0.35, O3 0.38 μB. This calculation leaves out the U, so its moments and gap differ from the ground state's. The magnetic atoms are taken to be those of Co. Without spin–orbit coupling, and on a rough k-mesh, the gap is about 1.2 eV.", "The easy axis comes out as c. Spins at right angles to it, along a, cost 0.0253 meV per magnetic atom more, so K = 0.0292 MJ/m³, to within about 0.0002 from the k-points and their smearing. K is less than semilocal functionals usually miss by in an insulator, so which direction is easier isn't settled.", "In meV per magnetic atom, the energy along a less that along c is made of +0.042 from spin–orbit coupling in second variation and −0.017 from the dipolar fields between the atoms (without a sample's shape). Half the change in each element's spin–orbit energy is Li +0.000, Co +0.029, O +0.008. That splits what two elements cause together equally between them, and would add up to the first part if second order were exact.", "Orbital moments are means over a site's atoms, projected on orthogonalised (Löwdin) atomic orbitals, in second variation, and positive where parallel to the atom's spin.", "The anisotropy field 2|K|/M would be 0.175 T and the hardness 0.46, but no field, magnetic hardness or energy product is given as a value, since K's sign isn't settled.", "The dipolar part is summed over the spin density of the run without spin–orbit coupling. It leaves out each atom's field on itself, taking an atom to be all the points that lie nearest to it. With touching spheres as the atoms, it would be −0.013 meV per magnetic atom, in place of −0.017.", "In its projected form, r²SCAN sees the spin density only along the direction that is being tested, so a tilt of the spins away from that direction has no exchange field. Symmetry lets the spins cant when they lie along some of these directions. The projected form leaves out the energy of that canting, which can exceed the whole anisotropy, and reverse its sign. Second variation in the multicollinear form, which includes canting but can also give an ion a false anisotropy, above all one of spin ½, would make the whole energy along a less that along c +0.0157 meV per magnetic atom, in place of +0.0253.", "The finest k-mesh has 600 points, with a smearing of 0.05 eV. The directions are compared by their free energies at that smearing. The PAW data and the cutoff, of 594 eV, are the defaults of the DFT code.", "The remaining notes are on the crystal's structure and ground state.", "Learned potentials relaxed some other structures of this formula and put them higher, and DFT didn't calculate them, so one may still be lower."]}, "run_times": {"this_property": ["r²SCAN single point (30 atoms, 75 k-points, spin-polarised): 33 s on 4 vCPUs (Intel Xeon).", "NumPy and SciPy, dipolar sum over the spin density: 23 s on 4 vCPUs (Intel Xeon).", "r²SCAN single point with force-theorem magnetic anisotropy, continued from the converged state, 2 runs (30 atoms, 75 k-points, 600-point k-mesh for the non-self-consistent bands, spin-polarised): 3.3 to 4.8 min each on 4 vCPUs (Intel Xeon).", "Together these used 36 vCPU-minutes."]}}